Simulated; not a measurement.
{"formula": "MnCoPtAl", "space_group": "F-43m", "property": "magnetic moments under pressure", "method": {"name": "r²SCAN, from cells of slightly less and more volume with the shape and atoms relaxed, at 0 K", "program": "dft", "known_error": "In our tests of r²SCAN on three strongly magnetic metals, the net moment's fall with pressure was within 12% of the measured one in two of them, but three times too small in YFe₂, and in 29 crystals whose d ln m/d ln V was 1 or more, another meta-GGA found no magnetic order in half, and typically differed by a factor of two in the rest."}, "notes": ["The values leave out spin–orbit coupling.", "The remaining notes are on the crystal's structure and ground state.", "r²SCAN can give a metal moments that are too large, or that the real one lacks, and can choose the wrong order."], "values": {"log_moment_slope_with_log_volume": 0.4, "hydrostatic_bulk_modulus_GPa": 185}, "structure": {"cell": {"a": 5.96}, "sites": [["Mn", "4a", 0, 0, 0], ["Co", "4c", 0.25, 0.25, 0.25], ["Pt", "4d", 0.75, 0.75, 0.75], ["Al", "4b", 0.5, 0.5, 0.5]], "relaxed_in": "r²SCAN", "starting_structure": "a calculated one from the Open Quantum Materials Database"}, "ground_state": {"method": "r²SCAN", "program": "dft", "energy_above_hull_meV_per_atom": 0, "magnetic_order": "ferromagnetic"}, "notes_on_the_results": {"notes": ["With 2% less and more volume (steps of 0.02 in ln V), and the shape and atoms relaxed, in the same magnetic order, the pressure changes by +3.90 and −3.50 GPa, which is a bulk modulus of 185 GPa.", "The integral of the spin density's size, which is 1.46 μB per atom, changes by −0.78% when squeezed and by +0.84% when stretched, so d ln m/d ln V is 0.40. The net moment changes by −0.010 and +0.018 μB per formula unit."]}, "run_times": {"this_property": ["r²SCAN relaxation in a fixed cell, 3 runs (4 atoms, 16×16×16 k-mesh, spin-polarised, 1 step): 8 to 10 s each on 16 vCPUs (AMD EPYC), summing to 27 s."]}}